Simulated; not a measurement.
{"formula": "BaMnO3", "space_group": "R-3m", "property": "vacancy", "of": {"defect": "Ba vacancy", "site": ["Ba", "6c", 0, 0, 0.1337], "charge": 0}, "method": {"name": "r²SCAN+U (U = 1.7 eV on Mn) supercell, relaxed in a fixed cell", "program": "dft", "known_error": ""}, "notes": ["It is in an antiferromagnetic supercell of 150 atoms that repeats every 9.9 Å.", "In the compound the chemical potential of Ba is at most its element's, and wherever it is lower, the vacancy costs less by as much.", "Only the neutral defect was calculated, though in a crystal with a gap a charged one may cost less.", "An element's sites are numbered in the order in which the structure lists them.", "The remaining notes are on the crystal's structure and ground state.", "A crystal with this formula and space group has been made, but this one began from another, predicted structure, and needn't have the same arrangement of atoms.", "In our tests on oxides, the gap in r²SCAN with a U missed measured ones by 0.5 eV on average, and was about as often too wide as too narrow.", "r²SCAN+U can choose the wrong magnetic order, or give one to a crystal that really has none."], "caution": "Some of these results are doubtful; see the notes after them.", "structure": {"cell": {"a": 5.689, "c": 35.466}, "sites": [["Ba", "3a", 0, 0, 0], ["Ba", "6c", 0, 0, 0.1337], ["Ba", "6c", 0, 0, 0.2654], ["Mn", "3b", 0, 0, 0.5], ["Mn", "6c", 0, 0, 0.3614], ["Mn", "6c", 0, 0, 0.4312], ["O", "9e", 0.5, 0, 0], ["O", "18h", 0.1464, 0.8536, 0.6028], ["O", "18h", 0.1489, 0.8511, 0.466]], "relaxed_in": "r²SCAN+U (U = 1.7 eV on Mn)", "starting_structure": "a calculated one from the Materials Project"}, "values": {"formation_energy_with_its_atom_put_in_its_element_eV": 9.78, "element_as": "bcc Ba (space group Im-3m)", "change_of_net_moment_muB": null}, "ground_state": {"method": "r²SCAN+U", "program": "dft", "energy_above_hull_meV_per_atom": 0, "magnetic_order": "antiferromagnetic"}, "notes_on_the_results": {"notes": ["Of the sites that DFT relaxed, the cheapest is Ba2.", "Relaxing moves the nearest atoms: 12 O by 0.08 Å outwards on average.", "It has a net moment of 1.31 μB. This cell's electrons don't divide between the spins in whole numbers, as a lone defect's would, so its moment is unsure. The crystal's gap in r²SCAN+U is 2.36 eV, and the vacancy leaves 2.0 holes in the valence band or near it. Electrons or holes crowd the band of so small a cell, and an estimate of that, 0.14 eV, has been taken off the energy. Even so, the vacancy's energy can lie 0.5 eV from a lone one's.", "If Ba's charge in the crystal is +2, as was assumed, its vacancy leaves two holes. A U can hold them on single atoms, so relaxations were started with them on chosen atoms, and with none chosen. In the lowest, no single atom with a U takes up much of them. Every start ended in that state. No start put a lone hole on a single anion. Other placements may be lower.", "A learned potential (PET-OMat) gave DFT its first guesses, and found no other low minimum by pushing the atoms around this vacancy. Two further starting structures for DFT, on one of the sites, had a new bond between two of the vacancy's anions. Those gave no clearly lower form. Also relaxed: Ba3, 0.48 eV higher (its largest move is Ba's 0.23 Å); Ba2 from a starting structure with bonded anions, 0.65 eV higher (its largest move is O's 0.75 Å and its shortest new contact is O–O at 1.47 Å); Ba1, 0.66 eV higher (its largest move is Ba's 0.08 Å); Ba2 from a starting structure with bonded anions, 1.14 eV higher."]}, "run_times": {"this_property": ["Choice of a supercell: 1 s on 16 vCPUs (AMD EPYC).", "The learned potential PET-OMat, relaxations of a supercell with a vacancy (149 atoms, 3 defect positions): 3.9 min on 16 vCPUs (AMD EPYC).", "r²SCAN+U relaxation in a fixed cell, 16 runs (4 k-points, spin-polarised): from 2.4 min to 12 min (both of those: 149 atoms, 6 steps) on 16 vCPUs, summing to 1.7 h.", "r²SCAN+U single point (50 atoms, 12 k-points, spin-polarised): 46 s on 4 vCPUs (Intel Xeon).", "r²SCAN+U single point, 2 runs (spin-polarised): 60 s (50 atoms, 27 k-points) and 8.4 min (149 atoms, 9 k-points) on 16 vCPUs (Intel Xeon).", "Together these used 30 vCPU-hours.", "Its runs, timed or not, include those on the perfect crystal, but not any shared ones behind its element's energy."]}}